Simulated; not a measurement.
{"formula": "K5CuSb2", "space_group": "R-3m", "property": "Seebeck coefficient against doping and temperature", "of": {"carriers": "electrons"}, "method": {"name": "Boltzmann equation at a constant relaxation time, on r²SCAN's bands with spin–orbit coupling and without rVV10", "program": "The DFT code and BoltzTraP2 26.3.1", "known_error": "In our only tests with gaps over 1 eV in r²SCAN, on three oxides and TiCoSb, whose gaps reach 2.2 eV, it fell short of all 14 measured coefficients, typically by a third. Our checks add no k-points between the lines that a note describes, so a value can occasionally be off by several times what they show, above all where many bands cross near an edge, as in a supercell."}, "notes": ["Each mass is that of one parabolic band with as many electrons and the same conductivity or Seebeck coefficient.", "The values without an axis are for grains of all orientations side by side.", "While one sign of carrier conducts, the coefficient depends on how the relaxation time changes with energy, and not on its length. The second set of values has scattering in proportion to the density of states, which in doped crystals missed measurements by more, nearly always falling short, and sometimes had the wrong sign.", "Doping only moves the Fermi level in the static crystal's bands, which is crude at 10²¹ per cm³. Phonon drag and polarons are left out, and whether the crystal can be so doped or so heated isn't calculated.", "The remaining notes are on the crystal's structure and ground state.", "The gap in r²SCAN+rVV10 is typically 20 to 30% too narrow, by our tests.", "With spin–orbit coupling a gap in r²SCAN+rVV10 is usually too narrow, so it needn't be nearer the real one than the gap without."], "structure": {"cell": {"a": 5.892, "c": 27.878}, "sites": [["K", "3a", 0, 0, 0], ["K", "6c", 0, 0, 0.1364], ["K", "6c", 0, 0, 0.2834], ["Cu", "3b", 0, 0, 0.5], ["Sb", "6c", 0, 0, 0.4114]], "relaxed_in": "r²SCAN+rVV10", "starting_structure": "a calculated one from the Materials Project"}, "values": {"net_doping_per_cm3": [1e+18, 1e+19, 1e+20, 1e+21], "seebeck_coefficient_microvolt_per_K": {"300 K": [-306, -133, -90, -48], "600 K": [-453, -272, -170, -84], "900 K": [-582, -391, -235, -106]}, "seebeck_coefficient_with_scattering_by_density_of_states_microvolt_per_K": {"300 K": [-258, -89, 55, -19], "600 K": [-352, -163, -7, -18], "900 K": [-434, -239, -66, -9]}, "seebeck_coefficient_by_axis_microvolt_per_K": {"a": {"300 K": [-306, -133, -88, -45], "600 K": [-451, -270, -165, -79], "900 K": [-576, -385, -229, -101]}, "c": {"300 K": [-306, -133, -93, -53], "600 K": [-457, -277, -178, -90], "900 K": [-592, -401, -246, -113]}}, "conductivity_over_relaxation_time_1e18_per_ohm_m_s": {"300 K": [0.12, 1.1, 7.4, 42], "600 K": [0.093, 0.88, 6.4, 40], "900 K": [0.065, 0.63, 5.4, 37]}, "conductivity_over_relaxation_time_by_axis_1e18_per_ohm_m_s": {"a": {"300 K": [0.11, 1.1, 7.1, 38], "600 K": [0.089, 0.84, 6.0, 36], "900 K": [0.061, 0.59, 5.0, 33]}, "c": {"300 K": [0.13, 1.2, 7.9, 51], "600 K": [0.1, 0.96, 7.1, 49], "900 K": [0.073, 0.71, 6.1, 46]}}, "undoped_seebeck_coefficient_microvolt_per_K": {"600 K": -931, "900 K": -680}, "undoped_seebeck_coefficient_with_scattering_by_density_of_states_microvolt_per_K": {"600 K": -1033, "900 K": -683}, "undoped_seebeck_coefficient_by_axis_microvolt_per_K": {"a": {"600 K": -915, "900 K": -647}, "c": {"600 K": -960, "900 K": -736}}, "undoped_conductivity_over_relaxation_time_1e18_per_ohm_m_s": {"600 K": 3.3e-05, "900 K": 0.0035}, "undoped_conductivity_over_relaxation_time_by_axis_1e18_per_ohm_m_s": {"a": {"600 K": 3.1e-05, "900 K": 0.0034}, "c": {"600 K": 3.5e-05, "900 K": 0.0038}}, "undoped_carriers_of_each_sign_per_cm3": {"600 K": 320000000000000.0, "900 K": 4.9e+16}, "fermi_level_above_the_conduction_band_bottom_eV": {"300 K": [-0.02, 0.06, 0.21, 0.39], "600 K": [-0.12, 0.01, 0.16, 0.38], "900 K": [-0.28, -0.1, 0.1, 0.36]}, "conductivity_mass_in_electron_masses": {"300 K": [0.24, 0.25, 0.38, 0.67], "600 K": [0.3, 0.32, 0.44, 0.7], "900 K": [0.43, 0.45, 0.53, 0.75]}, "seebeck_mass_in_electron_masses": {"300 K": [0.23, 0.24, 0.69, 1.6], "600 K": [0.36, 0.41, 0.79, 1.5], "900 K": [0.67, 0.7, 0.93, 1.3]}, "highest_power_factor_over_relaxation_time_1e10_W_per_m_K2_s": {"300 K": 10, "600 K": 31, "900 K": 46}, "doping_at_that_power_factor_per_cm3": {"300 K": 5e+20, "600 K": 6e+20, "900 K": 6e+20}, "seebeck_coefficient_at_that_power_factor_microvolt_per_K": {"300 K": -65, "600 K": -109, "900 K": -141}, "with_a_coefficient_of_at_least_100_microvolt_per_K": {"highest_power_factor_over_relaxation_time_1e10_W_per_m_K2_s": {"300 K": 2.1}, "doping_at_that_power_factor_per_cm3": {"300 K": 2e+19}, "seebeck_coefficient_at_that_power_factor_microvolt_per_K": {"300 K": -100}}, "gap_of_these_bands_eV": 1.23}, "ground_state": {"method": "r²SCAN+rVV10", "program": "dft", "energy_above_hull_meV_per_atom": 4, "magnetic_order": "none"}, "notes_on_the_results": {"notes": ["The bands have a gap of 1.23 eV, against a gap of 1.37 eV without spin–orbit coupling.", "Within 0.3 eV of their bottom, the conduction bands have minima at Γ (one valley) and at the zone-boundary point k = (0.5, 0, 0.5) (3 valleys, 0.21 eV higher). Here k is in the reciprocal axes of the conventional cell. Valleys with a barrier of under 15 meV between them count as one. Where two bands cross, the interpolation can make the crossing look like a valley.", "The sums count the calculated bands' states within 1.2 eV of the band edges, with BoltzTraP2's limit on the Fermi function's argument (fd._FD_XMAX) set to 60. For the second set, our script finds the mean squared velocity at each energy in bins of 0.005 meV, on up to eight randomly shifted k-meshes.", "BoltzTraP2 interpolated the bands from 262 k-points that symmetry leaves distinct, and misses further points near the edges by about 1 meV. The crystal's lattice planes lie up to 9.3 Å apart, so each k-point near a band edge was put on a line of 16 across the zone, at right angles to those planes. As a check, the sums were repeated with lines of half as many, and with a Fourier series that is smoother from one line to the next, each time with other random shifts. That changes the given tables of Seebeck coefficients and conductivities by 1% or less, with a coefficient's size taken as at least 86 μV/K and at most 500.", "The undoped values hang on the gap, and the coefficient above all on the assumption that electrons and holes have the same relaxation time. At 600 and 900 K they hold only for a perfect crystal, since a real one's defects can outnumber so few carriers. At 300 K so few carriers cross the gap that they aren't given.", "The highest power factor is sought among the dopings of 10¹⁷ to 10²¹ per cm³ that give the coefficient the carriers' own sign, and leave the Fermi level within 0.5 eV of the gap. At 300 K its coefficient is under 100 μV/K in size, so the carriers' own conduction of heat would leave a poor thermoelectric.", "The remaining notes are on the crystal's structure and ground state.", "An estimate puts this formula's other structure higher. It rests on a stored DFT result in the DFT code's r²SCAN, shifted by a fit to the scale of the DFT code's r²SCAN+rVV10. Only the shift depends on a structure that a learned potential relaxed."]}, "run_times": {"this_property": ["r²SCAN single point, 2 runs (8 atoms): 8 s (32 k-points) and 15 s (196 k-points) on 4 vCPUs (AMD EPYC).", "r²SCAN single point with band energies, 2 runs (8 atoms, 32 k-points): 7 s (bands at 6 k-points) and 15 s (bands at 39 k-points) on 4 vCPUs (AMD EPYC).", "r²SCAN+SOC single point with band energies, 3 runs (8 atoms, 32 k-points): from 9 s (bands at 22 k-points) to 15 s (bands at 62 k-points) on 16 vCPUs (AMD EPYC), summing to 37 s.", "r²SCAN+SOC single point with band energies (8 atoms, 32 k-points, bands at 192 k-points): 87 s on 16 vCPUs (Intel Xeon).", "BoltzTraP2, band interpolation and Boltzmann transport, 3 runs (8 atoms, 8 bands): from 13 s (174 irreducible k-points) to 15 s (262 irreducible k-points) on 4 vCPUs (AMD EPYC), summing to 41 s.", "BoltzTraP2, band interpolation and search for valleys (8 atoms, 8 bands, 76 irreducible k-points): 2 s on 4 vCPUs (Intel Xeon).", "Together these used 39 vCPU-minutes."]}}